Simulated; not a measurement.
{"formula": "KBiMgI6", "space_group": "P312", "property": "refractive index and optical absorption", "method": {"name": "r²SCAN with spin–orbit coupling, by independent particles, with the shift that would give HSE06's gap without the coupling, and without excitons, local fields or phonons", "program": "dft", "known_error": "In our tests it missed 15 measured gaps of compounds of Tl, Pb or Bi by 0.4 eV on average, mostly too low, and eight refractive indices were 4% too high."}, "notes": ["Each transition is smeared by 0.1 eV, which limits how well an onset is placed.", "The remaining notes are on the crystal's structure and ground state.", "Without spin–orbit coupling, the gap in r²SCAN+rVV10 of a compound of Pb, Bi or Po can be far wider than the real one, as it is in PbTe and Bi₂Te₃.", "With spin–orbit coupling a gap in r²SCAN+rVV10 is usually too narrow, so it needn't be nearer the real one than the gap without."], "structure": {"cell": {"a": 7.701, "c": 7.421}, "sites": [["K", "1a", 0, 0, 0], ["Bi", "1d", "1/3", "2/3", 0.5], ["Mg", "1f", "2/3", "1/3", 0.5], ["I", "6l", 0.3738, 0.0158, 0.2662]], "relaxed_in": "r²SCAN+rVV10", "starting_structure": "a calculated one from the Alexandria database"}, "values": {"refractive_index_at_long_wavelengths": 2.25, "electronic_permittivity": 5.06, "refractive_index_at_589_nm": 2.58, "refractive_index_at_589_nm_by_polarisation": {"across c": 2.64, "along c": 2.47}, "birefringence_at_long_wavelengths": 0.084, "birefringence_at_589_nm": 0.167, "abbe_number": null, "onset_of_direct_absorption_at_1_per_μm_eV": 2.4, "onset_above_band_gap_eV": 0.01, "onset_of_direct_absorption_at_10_per_μm_eV": 2.55, "direct_absorption_at_589_nm_per_μm": 0, "efficiency_of_an_ideal_solar_cell_0.5_μm_thick_by_direct_absorption_percent": 14.3}, "ground_state": {"method": "r²SCAN+rVV10", "program": "dft", "energy_above_hull_meV_per_atom": 29, "magnetic_order": "none"}, "notes_on_the_results": {"notes": ["Every transition is moved up by 0.39 eV, which without the coupling would make the least direct gap 3.53 eV, as in HSE06. The coupling narrows r²SCAN's least direct gap by 1.13 eV, to 2.01 eV, which the shift makes 2.40 eV. It narrows r²SCAN's band gap by 1.11 eV, and the same change turns the 3.50 eV in HSE06 into 2.39 eV.", "The polarisations' onsets lie close together: their spread, from where one reaches 1 per μm to where all do, is 0.01 eV.", "Up to 9 eV, the mean ε₂, smoothed by 0.1 eV, has peaks of 5.7 at 2.8 eV, 5.1 at 4.4 eV and 5.7 at 7.6 eV.", "The mean index rises by 0.6988 from 656 to 486 nm, for an Abbe number of 2.3, which doesn't count, since the crystal absorbs at or near those wavelengths.", "Sunlight (AM1.5G) offers 7.7 mA/cm² above the band gap of 2.39 eV, of which a film 500 nm thick on a mirror, with no reflection at its front, absorbs 7.5. With only the radiative loss of a perfect absorber with that gap, a film's efficiency would be 14.3%.", "Without the coupling, by the same functional and shift, absorption would reach 1 per μm at 3.53 eV, which is 0.03 eV above its band gap of 3.50 eV; the index at 589 nm would be 2.33; the Abbe number would be 9.5; a film's efficiency would be 1.1%."]}, "run_times": {"this_property": ["r²SCAN single point, 2 runs (9 atoms): 8 s (3×3×3 k-mesh) and 16 s (5×5×5 k-mesh) on 4 vCPUs (Intel Xeon).", "r²SCAN single point with band energies, 3 runs (9 atoms, 3×3×3 k-mesh): from 18 s (bands at 19 k-points) to 29 s (bands at 37 k-points) on 4 vCPUs (Intel Xeon), summing to 74 s.", "HSE06 single point with band energies (9 atoms, 3×3×3 k-mesh, bands at 6 k-points): 55 s on 16 vCPUs (Intel Xeon).", "r²SCAN+SOC single point with band energies (9 atoms, 3×3×3 k-mesh, with a search for the band edges over many further k-points): 9 s on 16 vCPUs (AMD EPYC).", "r²SCAN+SOC single point with independent-particle optics (9 atoms, 4×4×4 k-mesh, 16×16×16 k-mesh for the optics, 264 bands): 25 min on 16 vCPUs (Intel Xeon).", "r²SCAN single point with independent-particle optics (9 atoms, 4×4×4 k-mesh, 16×16×16 k-mesh for the optics, 132 bands): 3.1 min on 16 vCPUs (Intel Xeon).", "r²SCAN single point with independent-particle optics (9 atoms, 4×4×4 k-mesh, 132 bands, k·p interpolation between the k-points): 1.7 min on 4 vCPUs (Intel Xeon).", "Together these used 8.0 vCPU-hours."]}}